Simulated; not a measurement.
{"formula": "KTc(SO4)2", "space_group": "R-3", "property": "effective masses", "method": {"name": "r²SCAN without spin–orbit coupling or phonons, as the bare bands' conductivity masses, averaged over each edge's carriers at 300 K", "program": "The DFT code and BoltzTraP2 26.3.1"}, "notes": ["A carrier's mass is the harmonic mean over directions.", "The distance to the next band is the least at one k-point, among the states within 0.1 eV of the edge.", "The masses are averaged over magnetic domains.", "A density-of-states mass is that of one band with both spins which would hold as many carriers.", "The moments are held in their order, which a real crystal may have lost at 300 K. Another order, even of nearly the same energy, can halve or double a heavy mass.", "Values are capped at 50 mₑ. A heavier mass is only rough, and the interpolation's noise can make it far too light.", "Coordinates of k are in the reciprocal axes of the conventional cell.", "The remaining notes are on the crystal's structure and ground state.", "r²SCAN can choose the wrong magnetic order, or give one to a crystal that really has none."], "caution": "Some of these results are doubtful; see the notes after them.", "values": {"electron_mass_mₑ": 10, "electron_masses_by_direction_mₑ": {"in the ab plane": 6.9, "along c": "over 50"}, "electron_density_of_states_mass_mₑ": 6.8, "effective_density_of_conduction_states_at_300_K_per_cm3": 4.5e+20, "conduction_bottom_at": "zone-boundary point k = (0.5, 0, 0.5)", "distance_to_the_next_conduction_band_of_its_spin_eV": 0.26, "distance_to_the_conduction_bottom_of_the_other_spin_eV": 1.33, "hole_mass_mₑ": 12, "hole_masses_by_direction_mₑ": {"in the ab plane": 8.0, "along c": "over 50"}, "hole_density_of_states_mass_mₑ": 9.0, "effective_density_of_valence_states_at_300_K_per_cm3": 6.7e+20, "valence_top_at": "near k = (0.34, −0.3, 0.52)", "distance_to_the_next_valence_band_of_its_spin_eV": "over 3", "distance_to_the_valence_top_of_the_other_spin_eV": 0.78}, "structure": {"cell": {"a": 4.796, "c": 24.056}, "sites": [["K", "3a", 0, 0, 0], ["Tc", "3b", 0, 0, 0.5], ["S", "6c", 0, 0, 0.2397], ["O", "6c", 0, 0, 0.2999], ["O", "18f", 0.0175, 0.3016, 0.2188]], "relaxed_in": "r²SCAN", "starting_structure": "a calculated one from the Alexandria database"}, "ground_state": {"method": "r²SCAN", "program": "dft", "energy_above_hull_meV_per_atom": 26, "magnetic_order": "ferromagnetic", "kind_of_order_is_decided_in_this_method": false}, "notes_on_the_results": {"notes": ["Electrons, whose edge lies at the zone-boundary point k = (0.5, 0, 0.5): 6.93 mₑ in the ab plane and 3400 along c, with a harmonic mean of 10.4. Their density-of-states mass, that of one band with both spins which would hold as many carriers as all their valleys do, is 6.81 mₑ. At the edge's own wavevector, the next band of its spin lies 0.37 eV higher. Among the states within 0.1 eV of the edge, that vertical distance falls to about 0.26 eV. The other spin's edge lies about 1.33 eV higher.", "Holes, whose edge lies at a point near k = (0.34, −0.3, 0.52): 7.98 mₑ in the ab plane and 400 along c, with a harmonic mean of 11.9. Their density-of-states mass, that of one band with both spins which would hold as many carriers as all their valleys do, is 8.97 mₑ. At the edge's own wavevector, the next band of its spin lies 3.32 eV lower. Among the states within 0.1 eV of the edge, that vertical distance falls to about 3.03 eV. The other spin's edge lies about 0.78 eV lower.", "HSE06 puts the conduction bottom at zone-boundary point k = (0, 0.5, 1), so the electrons' masses may differ from these.", "HSE06 puts the valence top at zone-boundary point k = (0, 0.5, 1), so the holes' masses may differ from these.", "The gap of these bands, 0.72 eV, is well under HSE06's, 2.38, so their edges may be other states than the real ones, or have other shapes.", "The remaining notes are on the crystal's structure and ground state.", "The magnetic order is undecided, since the lowest states are too close to rank with confidence.", "A distortion to a lower symmetry strains the crystal by up to 0.6% and shifts atoms by up to 0.07 Å, which is averaged out in the structure that is given.", "Without a U, the gap in r²SCAN of a compound with moments on an open d shell can be several times too narrow."], "on_the_method": {"known_error": "We have no test on magnets or on bands as narrow as its electrons' and holes', whose masses depend strongly on the functional, and whose real carriers often hop as small polarons."}}, "run_times": {"this_property": ["r²SCAN single point with band energies, 5 runs (12 atoms, 256 k-points, spin-polarised): from 22 s (bands at 1 k-point) to 42 s (bands at 320 k-points) on 16 vCPUs (Intel Xeon), summing to 2.6 min.", "BoltzTraP2, band interpolation and Boltzmann transport (12 atoms, 3 bands, 443 irreducible k-points): 3 s on 4 vCPUs (AMD EPYC).", "Together these used 42 vCPU-minutes."]}}